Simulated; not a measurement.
{"formula": "Sr2FeMoO6", "space_group": "Fm-3m", "property": "surface energy and work function", "of": {"face": "(1 1 1)", "termination": "half a plane of Fe, with SrO3 at 1.16 Å beneath it as cut"}, "method": {"name": "r²SCAN on a slab", "program": "dft", "known_error": "In our r²SCAN tests on four faces of Fe and Ni, work functions were 0.25 to 1.0 eV too low, and Fe's mean surface energy matched measurement; other magnets' are untested."}, "notes": ["The slab was started in the crystal's magnetic order, and no other was tried at the face.", "The surface stress is rough: in our test on one face of a metal, it went from 0.8 to 1.9 N/m with the mesh and the thickness.", "The moments are sizes, for each element's outermost atoms, however deep those lie. Each is within a sphere whose radius is about 0.4 of its atom's shortest bond, so a change in that bond at the face changes the value by that alone.", "The cut leaves half of one plane on each side, and a face that ends in a whole plane can have very different values.", "The cut breaks 22.2 Sr–O (2.79 Å) and 11.1 Fe–O (2.01 Å) bonds per nm², for the two new faces together.", "In r²SCAN+U (U = 2.5 eV on Fe and 2.7 eV on Mo) the crystal is a metal. Here it's relaxed and cut without the U, which our slabs keep only for closed shells, or for magnets with a clear gap. The slab's d or f electrons may still have settled in other orbitals than the crystal's, which isn't checked directly.", "The slab's atoms weren't shaken in DFT, so any distortion that orders the orbitals at the face may have been missed. In our tests with a U on six faces whose ions have a choice of orbitals, shaking lowered two surface energies, by 12 and 23%.", "The slab is bare and stoichiometric. A learned potential (PET-OMat) chose its cut and starting positions, from which r²SCAN relaxed it, with its middle held. A reconstruction may have been missed, and no other thickness was tried.", "The remaining notes are on the crystal's structure and ground state.", "A measured crystal that otherwise matches it is reported with a distortion to a lower symmetry, which the calculated one lacks.", "Without a U, r²SCAN can turn an insulating oxide or halide with moments into a metal.", "r²SCAN can give a metal moments that are too large, or that the real one lacks, and can choose the wrong order."], "caution": "Some of these results are doubtful; see the notes after them.", "values": {"surface_energy_J_per_m2": 1.19, "work_function_eV": 3.23, "tensile_surface_stress_averaged_over_directions_N_per_m": -1.0, "outer_atoms_move_out_from_slab_middle_A": {"Fe": -0.48}, "moment_within_spheres_of_topmost_atoms_μB": {"Fe": 2.98}, "their_moment_within_spheres_in_the_crystal_μB": {"Fe": 3.74}}, "structure": {"cell": {"a": 7.892}, "sites": [["Sr", "8c", 0.25, 0.25, 0.25], ["Fe", "4a", 0, 0, 0], ["Mo", "4b", 0.5, 0.5, 0.5], ["O", "24e", 0.2549, 0, 0]], "relaxed_in": "r²SCAN", "starting_structure": "a measured one from the Crystallography Open Database", "slab": {"atoms": 60, "thickness_A": 13.7, "surface_cell": {"a": 5.58, "b": 9.67, "gamma": 90.0}}}, "ground_state": {"method": "r²SCAN", "program": "dft", "energy_above_hull_meV_per_atom": 0, "magnetic_order": "ferrimagnetic"}, "notes_on_the_results": {"notes": ["Relaxed in a learned potential, the crystal itself gains a little by distorting, which may have lowered this surface energy by up to 0.06 J/m².", "Another cut of this face gives 1.24 J/m², as the mean of its two sides.", "The remaining notes are on the crystal's structure and ground state.", "An atom of Fe has a shortest bond of 2.01 Å, against 1.86 in the starting structure. So it may have ended in a higher spin state than the real crystal's, and then the structure, moments and gap aren't the real one's.", "The crystal's relaxation began in space group I4/mmm with 10 atoms in the primitive cell, and ended within 0.03 Å of the higher symmetry of space group Fm-3m.", "The Fe ions lie on a symmetry axis and, by a rough count from the net moment, may have their d level partly filled. Uniform strains that split it led to no clearly lower state, but no run started from a Jahn–Teller distortion that alternates from ion to ion. So r²SCAN could have missed a gap that needs such a distortion, or an order of the orbitals or charges."]}, "run_times": {"this_property": ["The learned potential PET-OMat, first guess at the structure, which DFT may not use (10 atoms): 8 s on 4 vCPUs (Intel Xeon).", "The learned potential PET-OMat, screening and relaxations of candidate slabs, 4 runs (at most 96 atoms): from 53 s (1 face) to 3.4 min (8 faces) on 16 vCPUs (Intel Xeon), summing to 8.3 min.", "r²SCAN relaxation in a fixed cell, 4 runs (spin-polarised, cell with vacuum): from 50 s (30 atoms, 49 k-points, 6 steps) to 7.4 min (60 atoms, 21 k-points, 9 steps) on 16 vCPUs (AMD EPYC), summing to 12 min.", "r²SCAN single point, 7 runs (spin-polarised): from 41 s (30 atoms, 100 k-points, cell with vacuum) to 7.4 min (60 atoms, 50 k-points, cell with vacuum) on 16 vCPUs (AMD EPYC), summing to 16 min.", "r²SCAN single point (10 atoms, 1,500 k-points, spin-polarised): 2.1 min on 4 vCPUs (AMD EPYC).", "Together these used 9.8 vCPU-hours.", "These runs were for 4 cuts of its faces together."]}}